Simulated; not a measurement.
{"series": "Guests between the atoms in SrTiO3 (Pm-3m)", "what_changes": "the guest", "about": "These values are gathered from the members' own records, and the series may have further members that aren't given here. A pair of members is compared in the methods that have both. The methods disagree on it if two put it in opposite orders, each by more than any stated margin, and it's otherwise too close to tell if one is within that margin. Signs are counted likewise. A percentage is null where the mean size is within the margin. Agreement between methods doesn't show that they're right.", "quantities": [{"quantity": "the donor level, at which it stops being positive, in eV below the conduction-band bottom", "methods_and_checks": ["Each member is one guest atom in a supercell at one k-point, corrected for the cell's size, and usually by a larger cell in r²SCAN, which in narrow gaps has four. With VASP its structures were searched for in PBEsol and relaxed in r²SCAN, with rVV10 where that is named. The hybrids HSE06 and DD-RSH-CAM, in our DFT code, start mainly from those and from each other's, and r²SCAN's levels are set against HSE06's band edges, so the three aren't independent. Spin–orbit coupling is left out. Where an element has several sites, members may be on different ones. A value that isn't settled is left out, and the members' own records have further doubts. On 104 measured levels r²SCAN was 14% of the gap off on average, which passed our mark. It missed on 3d metals on a site and in Ge. On 105 measured levels HSE06 was 13% of the gap off on average, which passed our mark. It missed on 3d metals on a site, on interstitials and in Ge. On 98 measured levels DD-RSH-CAM was 16% of the gap off on average, which passed our mark. It missed on 3d metals on a site, on interstitials, in Ge, on single acceptors, on interstitial hydrogen and on 3d metals. The tests of the method as it's run here weren't blind: the calculation, and our rules for which values count, were refined after results on those cases had been seen, though nothing was fitted to them. In earlier blind tests against measurement, all three passed our mark on hydrogen and missed it on single donors, and r²SCAN passed it on 3d metals and missed it on single acceptors. A level in the gap is never negative, so the tally of signs says nothing here."], "members": [{"member": "H", "note": "A hydrogen-like model gives it in r²SCAN and HSE06. The host is probably unstable at 0 K.", "r²SCAN": 0.0, "HSE06": 0.0, "DD-RSH-CAM": 0.33}, {"member": "Li", "note": "A hydrogen-like model gives it in each method. The host is probably unstable at 0 K.", "r²SCAN": 0.0, "HSE06": 0.0, "DD-RSH-CAM": 0.0}, {"member": "B", "note": "A hydrogen-like model gives it in each method. The host is probably unstable at 0 K.", "r²SCAN": 0.0, "HSE06": 0.0, "DD-RSH-CAM": 0.0}, {"member": "F", "note": "It is (+1/−1) in each method. The host is probably unstable at 0 K. At a charge of +1 it has taken one O's site in r²SCAN, so the atom without a site is the host's.", "r²SCAN": 1.39, "HSE06": 1.2, "DD-RSH-CAM": 1.5}, {"member": "Na", "note": "A hydrogen-like model gives it in each method. The host is probably unstable at 0 K.", "r²SCAN": 0.0, "HSE06": 0.0, "DD-RSH-CAM": 0.0}, {"member": "Mg", "note": "A hydrogen-like model gives it in r²SCAN and HSE06. It isn't settled in DD-RSH-CAM. The host is probably unstable at 0 K.", "r²SCAN": 0.0, "HSE06": 0.0}, {"member": "Al", "note": "A hydrogen-like model gives it in each method. The host is probably unstable at 0 K.", "r²SCAN": 0.0, "HSE06": 0.0, "DD-RSH-CAM": 0.0}, {"member": "Si", "note": "A hydrogen-like model gives it in each method. The host is probably unstable at 0 K.", "r²SCAN": 0.0, "HSE06": 0.0, "DD-RSH-CAM": 0.0}, {"member": "P", "note": "It is (+3/−1) in r²SCAN. It isn't settled in HSE06 and DD-RSH-CAM. The host is probably unstable at 0 K."}, {"member": "Cl", "note": "It is (+1/−1) in each method. The host is probably unstable at 0 K. It was also given starting structures that our other runs suggested, which other members may have lacked. At a charge of +1 and −1 it has taken one O's site in r²SCAN, so the atom without a site is the host's.", "r²SCAN": 1.24, "HSE06": 1.16, "DD-RSH-CAM": 1.5}, {"member": "Ar", "note": "It is (+2/0) in each method. The host is probably unstable at 0 K. At a charge of 0 it has taken one O's site in r²SCAN, so the atom without a site is the host's. Its charges are probably the host's.", "r²SCAN": 1.5, "HSE06": 1.36, "DD-RSH-CAM": 1.68}, {"member": "K", "note": "A hydrogen-like model gives it in r²SCAN and HSE06. The host is probably unstable at 0 K.", "r²SCAN": 0.0, "HSE06": 0.0, "DD-RSH-CAM": 0.49}, {"member": "Cr", "note": "It is (+2/0) in DD-RSH-CAM. None is counted, though there may be one, in r²SCAN. It isn't settled in HSE06. The host is probably unstable at 0 K.", "DD-RSH-CAM": 0.33}, {"member": "Mn", "note": "None is counted, though there may be one, in r²SCAN. It isn't settled in HSE06 and DD-RSH-CAM. The host is probably unstable at 0 K. It has no larger supercell."}, {"member": "Co", "note": "A hydrogen-like model gives it in r²SCAN and HSE06. It isn't settled in DD-RSH-CAM. The host is probably unstable at 0 K. It has no larger supercell.", "r²SCAN": 0.0, "HSE06": 0.0}, {"member": "Ni", "note": "It isn't settled in r²SCAN and HSE06. The host is probably unstable at 0 K.", "DD-RSH-CAM": 0.36}, {"member": "Zn", "note": "A hydrogen-like model gives it in each method. The host is probably unstable at 0 K.", "r²SCAN": 0.0, "HSE06": 0.0, "DD-RSH-CAM": 0.0}, {"member": "As", "note": "It is (+3/−1) in r²SCAN and DD-RSH-CAM. It isn't settled in HSE06. The host is probably unstable at 0 K.", "r²SCAN": 0.35, "DD-RSH-CAM": 0.58}, {"member": "Mo", "note": "It isn't settled in r²SCAN and HSE06. The host is probably unstable at 0 K. It was also given starting structures that our other runs suggested, which other members may have lacked. At a charge of +6 and +5 it has taken one Ti's site in r²SCAN, so the atom without a site is the host's.", "DD-RSH-CAM": 0.08}, {"member": "Ru", "note": "The host is probably unstable at 0 K. It was also given starting structures that our other runs suggested, which other members may have lacked. At a charge of +6 and +5 it has taken one Ti's site in r²SCAN, so the atom without a site is the host's.", "r²SCAN": 0.82, "HSE06": 0.68, "DD-RSH-CAM": 0.92}, {"member": "Pd", "note": "It isn't settled in r²SCAN. The host is probably unstable at 0 K. At a charge of +4 the larger supercell gave no usable energy for its lowest state.", "HSE06": 0.3, "DD-RSH-CAM": 0.41}, {"member": "Ta", "note": "None is counted, though there may be one, in r²SCAN. It isn't settled in HSE06 and DD-RSH-CAM. The host is probably unstable at 0 K. It was also given starting structures that our other runs suggested, which other members may have lacked. At a charge of +5 and +4 it has taken one Ti's site in r²SCAN, so the atom without a site is the host's."}, {"member": "W", "note": "It is (+4/0) in r²SCAN. It isn't settled in HSE06. The host is probably unstable at 0 K. It was also given starting structures that our other runs suggested, which other members may have lacked. At a charge of +6 and +4 it has taken one Ti's site in r²SCAN, so the atom without a site is the host's.", "r²SCAN": 0.21, "DD-RSH-CAM": 0.34}, {"member": "Au", "note": "None is counted, though there may be one, in r²SCAN. It isn't settled in HSE06 and DD-RSH-CAM. The host is probably unstable at 0 K."}]}, {"quantity": "the acceptor level, at which it turns negative, in eV above the valence-band top", "methods_and_checks": ["Each member is one guest atom in a supercell at one k-point, corrected for the cell's size, and usually by a larger cell in r²SCAN, which in narrow gaps has four. With VASP its structures were searched for in PBEsol and relaxed in r²SCAN, with rVV10 where that is named. The hybrids HSE06 and DD-RSH-CAM, in our DFT code, start mainly from those and from each other's, and r²SCAN's levels are set against HSE06's band edges, so the three aren't independent. Spin–orbit coupling is left out. Where an element has several sites, members may be on different ones. A value that isn't settled is left out, and the members' own records have further doubts. On 104 measured levels r²SCAN was 14% of the gap off on average, which passed our mark. It missed on 3d metals on a site and in Ge. On 105 measured levels HSE06 was 13% of the gap off on average, which passed our mark. It missed on 3d metals on a site, on interstitials and in Ge. On 98 measured levels DD-RSH-CAM was 16% of the gap off on average, which passed our mark. It missed on 3d metals on a site, on interstitials, in Ge, on single acceptors, on interstitial hydrogen and on 3d metals. The tests of the method as it's run here weren't blind: the calculation, and our rules for which values count, were refined after results on those cases had been seen, though nothing was fitted to them. In earlier blind tests against measurement, all three passed our mark on hydrogen and missed it on single donors, and r²SCAN passed it on 3d metals and missed it on single acceptors. A level in the gap is never negative, so the tally of signs says nothing here."], "members": [{"member": "H", "note": "None was found in each method. The host is probably unstable at 0 K."}, {"member": "Li", "note": "None was found in each method. The host is probably unstable at 0 K."}, {"member": "B", "note": "None was found in each method. The host is probably unstable at 0 K."}, {"member": "N", "note": "The host is probably unstable at 0 K.", "r²SCAN": 2.15, "HSE06": 2.18, "DD-RSH-CAM": 2.84}, {"member": "F", "note": "It is (+1/−1) in each method. The host is probably unstable at 0 K. At a charge of +1 it has taken one O's site in r²SCAN, so the atom without a site is the host's.", "r²SCAN": 1.94, "HSE06": 2.13, "DD-RSH-CAM": 2.77}, {"member": "Na", "note": "None was found in each method. The host is probably unstable at 0 K."}, {"member": "Mg", "note": "None is counted, though there may be one, in each method. The host is probably unstable at 0 K."}, {"member": "Al", "note": "None is counted, though there may be one, in each method. The host is probably unstable at 0 K."}, {"member": "Si", "note": "None is counted, though there may be one, in each method. The host is probably unstable at 0 K."}, {"member": "P", "note": "It is (+3/−1) in r²SCAN. It isn't settled in HSE06 and DD-RSH-CAM. The host is probably unstable at 0 K.", "r²SCAN": 3.21}, {"member": "Cl", "note": "It is (+1/−1) in each method. The host is probably unstable at 0 K. It was also given starting structures that our other runs suggested, which other members may have lacked. At a charge of +1 and −1 it has taken one O's site in r²SCAN, so the atom without a site is the host's.", "r²SCAN": 2.09, "HSE06": 2.17, "DD-RSH-CAM": 2.77}, {"member": "Ar", "note": "None is counted, though there may be one, in each method. The host is probably unstable at 0 K. At a charge of 0 it has taken one O's site in r²SCAN, so the atom without a site is the host's. Its charges are probably the host's."}, {"member": "K", "note": "None was found in each method. The host is probably unstable at 0 K."}, {"member": "Cr", "note": "None is counted, though there may be one, in r²SCAN and DD-RSH-CAM. It isn't settled in HSE06. The host is probably unstable at 0 K."}, {"member": "Mn", "note": "None is counted, though there may be one, in r²SCAN. It isn't settled in HSE06 and DD-RSH-CAM. The host is probably unstable at 0 K. It has no larger supercell."}, {"member": "Co", "note": "None is counted, though there may be one, in each method. The host is probably unstable at 0 K. It has no larger supercell."}, {"member": "Ni", "note": "None is counted, though there may be one, in each method. The host is probably unstable at 0 K."}, {"member": "Cu", "note": "None is counted, though there may be one, in each method. The host is probably unstable at 0 K."}, {"member": "Zn", "note": "None is counted, though there may be one, in each method. The host is probably unstable at 0 K."}, {"member": "As", "note": "It is (+3/−1) in r²SCAN and DD-RSH-CAM. It isn't settled in HSE06. The host is probably unstable at 0 K.", "r²SCAN": 2.98, "DD-RSH-CAM": 3.69}, {"member": "Mo", "note": "None is counted, though there may be one, in each method. The host is probably unstable at 0 K. It was also given starting structures that our other runs suggested, which other members may have lacked. At a charge of +6 and +5 it has taken one Ti's site in r²SCAN, so the atom without a site is the host's."}, {"member": "Ru", "note": "None is counted, though there may be one, in each method. The host is probably unstable at 0 K. It was also given starting structures that our other runs suggested, which other members may have lacked. At a charge of +6 and +5 it has taken one Ti's site in r²SCAN, so the atom without a site is the host's."}, {"member": "Pd", "note": "None is counted, though there may be one, in r²SCAN and HSE06. It isn't settled in DD-RSH-CAM. The host is probably unstable at 0 K. At a charge of +4 the larger supercell gave no usable energy for its lowest state."}, {"member": "Ag", "note": "None is counted, though there may be one, in each method. The host is probably unstable at 0 K."}, {"member": "Ta", "note": "None is counted, though there may be one, in r²SCAN. It isn't settled in HSE06 and DD-RSH-CAM. The host is probably unstable at 0 K. It was also given starting structures that our other runs suggested, which other members may have lacked. At a charge of +5 and +4 it has taken one Ti's site in r²SCAN, so the atom without a site is the host's."}, {"member": "W", "note": "None is counted, though there may be one, in r²SCAN and DD-RSH-CAM. It isn't settled in HSE06. The host is probably unstable at 0 K. It was also given starting structures that our other runs suggested, which other members may have lacked. At a charge of +6 and +4 it has taken one Ti's site in r²SCAN, so the atom without a site is the host's."}, {"member": "Pt", "note": "None is counted, though there may be one, in each method. The host is probably unstable at 0 K."}, {"member": "Au", "note": "None is counted, though there may be one, in r²SCAN. It isn't settled in HSE06 and DD-RSH-CAM. The host is probably unstable at 0 K."}], "agreement": {"margin": 0.05, "all methods": {"on_each_member's_sign": {"agree": 4, "disagree": 0}, "on_each_pair's_order": {"agree": 3, "disagree": 0, "too_close_to_tell": 3}}, "DD-RSH-CAM against r²SCAN": {"on_each_member's_sign": {"agree": 4, "disagree": 0}, "on_each_pair's_order": {"agree": 5, "disagree": 0, "too_close_to_tell": 1}, "mean_difference": 0.728, "mean_absolute_difference_as_percent_of_the_mean_size": 31.8, "mean_absolute_difference_in_changes_between_members_as_percent_of_their_mean_size": 14.8}, "HSE06 against r²SCAN": {"on_each_member's_sign": {"agree": 3, "disagree": 0}, "on_each_pair's_order": {"agree": 0, "disagree": 0, "too_close_to_tell": 3}, "mean_difference": 0.1, "mean_absolute_difference_as_percent_of_the_mean_size": 4.9, "mean_absolute_difference_in_changes_between_members_as_percent_of_their_mean_size": 76.2}}}, {"quantity": "formation energy from the elements at 0 K, with the Fermi level in mid-gap, in eV", "methods_and_checks": ["The guest comes from its element at 0 K, and any atom that it replaces returns to its own, so no compound limits their chemical potentials. The Fermi level is in the middle of HSE06's gap, and each method has its own lowest charge there. The elements have r²SCAN's structures and magnetic orders in each method, but for weak moments and moves worth under 0.05 eV, and any change that r²SCAN found in a larger supercell is added in each. Unless it's noted otherwise, the r²SCAN and rev-vdW-DF2 values are VASP's, shifted by our DFT code's difference from it on single points in r²SCAN. The HSE06 value comes from the same code and supercells as its levels, with no dispersion forces. The rev-vdW-DF2 value comes from single points in VASP on r²SCAN's structures and spins, at each charge within 0.5 eV of the lowest in r²SCAN. HSE06's and rev-vdW-DF2's formation energies haven't been checked against measurements."], "members": [{"member": "H", "note": "The host is probably unstable at 0 K.", "r²SCAN": -0.39, "HSE06": -0.51, "rev-vdW-DF2": -0.27}, {"member": "Li", "note": "The host is probably unstable at 0 K.", "r²SCAN": -0.7, "HSE06": -0.76, "rev-vdW-DF2": -0.58}, {"member": "B", "note": "The shift of VASP's values is 0.21 eV downwards. The host is probably unstable at 0 K.", "r²SCAN": -3.0, "HSE06": -3.34, "rev-vdW-DF2": -2.76}, {"member": "C", "note": "The shift of VASP's values is 0.37 eV downwards. The host is probably unstable at 0 K. It has no larger supercell."}, {"member": "F", "note": "The host is probably unstable at 0 K. At a charge of +1 it has taken one O's site in r²SCAN, so the atom without a site is the host's.", "r²SCAN": -0.77, "HSE06": -0.74, "rev-vdW-DF2": -0.72}, {"member": "Na", "note": "The host is probably unstable at 0 K.", "r²SCAN": 1.61, "HSE06": 1.72, "rev-vdW-DF2": 1.8}, {"member": "Mg", "note": "The host is probably unstable at 0 K.", "r²SCAN": -0.19, "HSE06": -0.21, "rev-vdW-DF2": 0.03}, {"member": "Al", "note": "The host is probably unstable at 0 K.", "r²SCAN": -1.27, "HSE06": -1.47, "rev-vdW-DF2": -0.94}, {"member": "Si", "note": "The shift of VASP's values is 0.33 eV downwards. The host is probably unstable at 0 K.", "r²SCAN": -1.79, "HSE06": -2.11, "rev-vdW-DF2": -1.44}, {"member": "P", "note": "The shift of VASP's values is 0.32 eV downwards. The host is probably unstable at 0 K.", "r²SCAN": -0.7, "HSE06": -1.27, "rev-vdW-DF2": -0.18}, {"member": "Cl", "note": "The host is probably unstable at 0 K. It was also given starting structures that our other runs suggested, which other members may have lacked. At a charge of +1 and −1 it has taken one O's site in r²SCAN, so the atom without a site is the host's.", "r²SCAN": 3.48, "HSE06": 3.47, "rev-vdW-DF2": 3.23}, {"member": "Ar", "note": "The shift of VASP's values is 0.21 eV downwards. The host is probably unstable at 0 K. At a charge of 0 it has taken one O's site in r²SCAN, so the atom without a site is the host's. Its charges are probably the host's.", "r²SCAN": 6.74, "HSE06": 6.62, "rev-vdW-DF2": 6.39}, {"member": "K", "note": "The host is probably unstable at 0 K.", "r²SCAN": 4.33, "HSE06": 4.48, "rev-vdW-DF2": 4.14}, {"member": "Cr", "note": "The charge in mid-gap is +3 in r²SCAN, +4 in rev-vdW-DF2. The host is probably unstable at 0 K.", "r²SCAN": 0.54, "rev-vdW-DF2": 0.86}, {"member": "Mn", "note": "The shift of VASP's values is 0.27 eV downwards. The host is probably unstable at 0 K. It has no larger supercell.", "r²SCAN": 0.07, "rev-vdW-DF2": 0.72}, {"member": "Co", "note": "HSE06's value rests on elemental Co, and a hybrid is poorly suited to a magnetic metal. The host is probably unstable at 0 K. It has no larger supercell.", "r²SCAN": 1.58, "HSE06": 0.83, "rev-vdW-DF2": 1.99}, {"member": "Ni", "note": "HSE06's value rests on elemental Ni, and a hybrid is poorly suited to a magnetic metal. The host is probably unstable at 0 K.", "r²SCAN": 1.22, "HSE06": 0.59, "rev-vdW-DF2": 1.54}, {"member": "Cu", "note": "The host is probably unstable at 0 K.", "r²SCAN": 2.33, "HSE06": 2.11, "rev-vdW-DF2": 2.65}, {"member": "Zn", "note": "The host is probably unstable at 0 K.", "r²SCAN": 1.92, "HSE06": 1.86, "rev-vdW-DF2": 2.16}, {"member": "As", "note": "The shift of VASP's values is 0.23 eV downwards. The host is probably unstable at 0 K.", "r²SCAN": 3.28, "rev-vdW-DF2": 3.17}, {"member": "Mo", "note": "HSE06's value rests on elemental Mo, and a hybrid is poorly suited to a metal with partly filled d bands. The shift of VASP's values is 0.34 eV downwards. The host is probably unstable at 0 K. It was also given starting structures that our other runs suggested, which other members may have lacked. At a charge of +6 and +5 it has taken one Ti's site in r²SCAN, so the atom without a site is the host's.", "r²SCAN": 0.34, "HSE06": 0.48, "rev-vdW-DF2": 0.52}, {"member": "Ru", "note": "HSE06's value rests on elemental Ru, and a hybrid is poorly suited to a metal with partly filled d bands. The shift of VASP's values is 0.30 eV downwards. The host is probably unstable at 0 K. It was also given starting structures that our other runs suggested, which other members may have lacked. At a charge of +6 and +5 it has taken one Ti's site in r²SCAN, so the atom without a site is the host's.", "r²SCAN": 3.71, "HSE06": 3.21, "rev-vdW-DF2": 4.2}, {"member": "Pd", "note": "HSE06's value rests on elemental Pd, and a hybrid is poorly suited to a metal with partly filled d bands. The host is probably unstable at 0 K. At a charge of +4 the larger supercell gave no usable energy for its lowest state.", "r²SCAN": 2.95, "HSE06": 2.57, "rev-vdW-DF2": 3.06}, {"member": "Ag", "note": "The charge in mid-gap is +2 in r²SCAN, +1 in HSE06, +1 in rev-vdW-DF2. The host is probably unstable at 0 K.", "r²SCAN": 4.81, "HSE06": 4.87, "rev-vdW-DF2": 4.74}, {"member": "Ta", "note": "The shift of VASP's values is 0.39 eV downwards. The host is probably unstable at 0 K. It was also given starting structures that our other runs suggested, which other members may have lacked. At a charge of +5 and +4 it has taken one Ti's site in r²SCAN, so the atom without a site is the host's.", "r²SCAN": -2.74, "rev-vdW-DF2": -2.3}, {"member": "W", "note": "The shift of VASP's values is 0.68 eV downwards. The host is probably unstable at 0 K. It was also given starting structures that our other runs suggested, which other members may have lacked. At a charge of +6 and +4 it has taken one Ti's site in r²SCAN, so the atom without a site is the host's.", "r²SCAN": -0.85, "rev-vdW-DF2": -0.57}, {"member": "Pt", "note": "HSE06's value rests on elemental Pt, and a hybrid is poorly suited to a metal with partly filled d bands. The shift of VASP's values is 0.24 eV downwards. The host is probably unstable at 0 K.", "r²SCAN": 3.37, "HSE06": 2.98, "rev-vdW-DF2": 3.49}]}, {"quantity": "its charge with the Fermi level in mid-gap", "methods_and_checks": ["Each member is one guest atom in a supercell at one k-point, corrected for the cell's size, and usually by a larger cell in r²SCAN, which in narrow gaps has four. With VASP its structures were searched for in PBEsol and relaxed in r²SCAN, with rVV10 where that is named. The hybrids HSE06 and DD-RSH-CAM, in our DFT code, start mainly from those and from each other's, and r²SCAN's levels are set against HSE06's band edges, so the three aren't independent. Spin–orbit coupling is left out. Where an element has several sites, members may be on different ones. A value that isn't settled is left out, and the members' own records have further doubts. On 104 measured levels r²SCAN was 14% of the gap off on average, which passed our mark. It missed on 3d metals on a site and in Ge. On 105 measured levels HSE06 was 13% of the gap off on average, which passed our mark. It missed on 3d metals on a site, on interstitials and in Ge. On 98 measured levels DD-RSH-CAM was 16% of the gap off on average, which passed our mark. It missed on 3d metals on a site, on interstitials, in Ge, on single acceptors, on interstitial hydrogen and on 3d metals. The tests of the method as it's run here weren't blind: the calculation, and our rules for which values count, were refined after results on those cases had been seen, though nothing was fitted to them. In earlier blind tests against measurement, all three passed our mark on hydrogen and missed it on single donors, and r²SCAN passed it on 3d metals and missed it on single acceptors. In the tallies, a charge of 0 or two equal charges count as too close to tell."], "members": [{"member": "H", "note": "The host is probably unstable at 0 K.", "r²SCAN": 1.0, "HSE06": 1.0, "DD-RSH-CAM": 1.0}, {"member": "Li", "note": "The host is probably unstable at 0 K.", "r²SCAN": 1.0, "HSE06": 1.0, "DD-RSH-CAM": 1.0}, {"member": "B", "note": "The host is probably unstable at 0 K.", "r²SCAN": 3.0, "HSE06": 3.0, "DD-RSH-CAM": 3.0}, {"member": "C", "note": "The host is probably unstable at 0 K. It has no larger supercell.", "r²SCAN": 4.0, "HSE06": 4.0, "DD-RSH-CAM": 4.0}, {"member": "F", "note": "The host is probably unstable at 0 K. At a charge of +1 it has taken one O's site in r²SCAN, so the atom without a site is the host's.", "r²SCAN": 1.0, "HSE06": 1.0, "DD-RSH-CAM": 1.0}, {"member": "Na", "note": "The host is probably unstable at 0 K.", "r²SCAN": 1.0, "HSE06": 1.0, "DD-RSH-CAM": 1.0}, {"member": "Mg", "note": "The host is probably unstable at 0 K.", "r²SCAN": 2.0, "HSE06": 2.0, "DD-RSH-CAM": 2.0}, {"member": "Al", "note": "The host is probably unstable at 0 K.", "r²SCAN": 3.0, "HSE06": 3.0, "DD-RSH-CAM": 3.0}, {"member": "Si", "note": "The host is probably unstable at 0 K.", "r²SCAN": 4.0, "HSE06": 4.0, "DD-RSH-CAM": 4.0}, {"member": "P", "note": "The host is probably unstable at 0 K.", "r²SCAN": 5.0, "HSE06": 5.0, "DD-RSH-CAM": 5.0}, {"member": "Cl", "note": "The host is probably unstable at 0 K. It was also given starting structures that our other runs suggested, which other members may have lacked. At a charge of +1 and −1 it has taken one O's site in r²SCAN, so the atom without a site is the host's.", "r²SCAN": 1.0, "HSE06": 1.0, "DD-RSH-CAM": 1.0}, {"member": "Ar", "note": "The host is probably unstable at 0 K. At a charge of 0 it has taken one O's site in r²SCAN, so the atom without a site is the host's. Its charges are probably the host's.", "r²SCAN": 2.0, "HSE06": 2.0, "DD-RSH-CAM": 2.0}, {"member": "K", "note": "The host is probably unstable at 0 K.", "r²SCAN": 1.0, "HSE06": 1.0, "DD-RSH-CAM": 1.0}, {"member": "Cr", "note": "The host is probably unstable at 0 K.", "r²SCAN": 3.0, "DD-RSH-CAM": 2.0}, {"member": "Mn", "note": "The host is probably unstable at 0 K. It has no larger supercell.", "r²SCAN": 3.0}, {"member": "Co", "note": "The host is probably unstable at 0 K. It has no larger supercell.", "r²SCAN": 2.0, "HSE06": 2.0, "DD-RSH-CAM": 2.0}, {"member": "Ni", "note": "The host is probably unstable at 0 K.", "r²SCAN": 2.0, "HSE06": 2.0, "DD-RSH-CAM": 2.0}, {"member": "Cu", "note": "The host is probably unstable at 0 K.", "r²SCAN": 2.0, "HSE06": 2.0, "DD-RSH-CAM": 2.0}, {"member": "Zn", "note": "The host is probably unstable at 0 K.", "r²SCAN": 2.0, "HSE06": 2.0, "DD-RSH-CAM": 2.0}, {"member": "As", "note": "The host is probably unstable at 0 K.", "r²SCAN": 3.0, "DD-RSH-CAM": 5.0}, {"member": "Mo", "note": "The host is probably unstable at 0 K. It was also given starting structures that our other runs suggested, which other members may have lacked. At a charge of +6 and +5 it has taken one Ti's site in r²SCAN, so the atom without a site is the host's.", "r²SCAN": 6.0, "HSE06": 6.0, "DD-RSH-CAM": 6.0}, {"member": "Ru", "note": "The host is probably unstable at 0 K. It was also given starting structures that our other runs suggested, which other members may have lacked. At a charge of +6 and +5 it has taken one Ti's site in r²SCAN, so the atom without a site is the host's.", "r²SCAN": 3.0, "HSE06": 3.0, "DD-RSH-CAM": 3.0}, {"member": "Pd", "note": "The host is probably unstable at 0 K. At a charge of +4 the larger supercell gave no usable energy for its lowest state.", "r²SCAN": 2.0, "HSE06": 2.0}, {"member": "Ag", "note": "The host is probably unstable at 0 K.", "r²SCAN": 2.0, "HSE06": 1.0, "DD-RSH-CAM": 1.0}, {"member": "Ta", "note": "The host is probably unstable at 0 K. It was also given starting structures that our other runs suggested, which other members may have lacked. At a charge of +5 and +4 it has taken one Ti's site in r²SCAN, so the atom without a site is the host's.", "r²SCAN": 5.0}, {"member": "W", "note": "The host is probably unstable at 0 K. It was also given starting structures that our other runs suggested, which other members may have lacked. At a charge of +6 and +4 it has taken one Ti's site in r²SCAN, so the atom without a site is the host's.", "r²SCAN": 6.0, "DD-RSH-CAM": 6.0}, {"member": "Pt", "note": "The host is probably unstable at 0 K.", "r²SCAN": 2.0, "HSE06": 2.0, "DD-RSH-CAM": 2.0}], "agreement": {"all methods": {"on_each_member's_sign": {"agree": 25, "disagree": 0}, "on_each_pair's_order": {"agree": 218, "disagree": 2, "too_close_to_tell": 77}}, "DD-RSH-CAM against r²SCAN": {"on_each_member's_sign": {"agree": 24, "disagree": 0}, "on_each_pair's_order": {"agree": 205, "disagree": 2, "too_close_to_tell": 69}, "mean_difference": 0.0, "mean_absolute_difference_as_percent_of_the_mean_size": 6.5, "mean_absolute_difference_in_changes_between_members_as_percent_of_their_mean_size": 20.0}, "HSE06 against r²SCAN": {"on_each_member's_sign": {"agree": 22, "disagree": 0}, "on_each_pair's_order": {"agree": 170, "disagree": 0, "too_close_to_tell": 61}, "mean_difference": -0.0455, "mean_absolute_difference_as_percent_of_the_mean_size": 1.9, "mean_absolute_difference_in_changes_between_members_as_percent_of_their_mean_size": 6.3}}}, {"quantity": "the distance from the guest to its nearest atom at that charge, in Å", "methods_and_checks": ["It is VASP's, in the first supercell, after a search in PBEsol, and wasn't checked against measurement. Each functional relaxes from the last one's structure, and stops once it's predicted to gain under 8 meV more (16 in r²SCAN, after its first step), so distances may be a few hundredths of an Å off its own minimum, or still the last one's."], "members": [{"member": "H", "note": "The host is probably unstable at 0 K.", "r²SCAN": 0.97}, {"member": "Li", "note": "The host is probably unstable at 0 K.", "r²SCAN": 1.88}, {"member": "B", "note": "The host is probably unstable at 0 K.", "r²SCAN": 1.37}, {"member": "C", "note": "The host is probably unstable at 0 K. It has no larger supercell.", "r²SCAN": 1.29}, {"member": "F", "note": "The host is probably unstable at 0 K. At a charge of +1 it has taken one O's site in r²SCAN, so the atom without a site is the host's.", "r²SCAN": 2.11}, {"member": "Na", "note": "The host is probably unstable at 0 K.", "r²SCAN": 2.07}, {"member": "Mg", "note": "The host is probably unstable at 0 K.", "r²SCAN": 1.9}, {"member": "Al", "note": "The host is probably unstable at 0 K.", "r²SCAN": 1.77}, {"member": "Si", "note": "The host is probably unstable at 0 K.", "r²SCAN": 1.6}, {"member": "P", "note": "The host is probably unstable at 0 K.", "r²SCAN": 1.51}, {"member": "Cl", "note": "The host is probably unstable at 0 K. It was also given starting structures that our other runs suggested, which other members may have lacked. At a charge of +1 and −1 it has taken one O's site in r²SCAN, so the atom without a site is the host's.", "r²SCAN": 2.31}, {"member": "Ar", "note": "The host is probably unstable at 0 K. At a charge of 0 it has taken one O's site in r²SCAN, so the atom without a site is the host's. Its charges are probably the host's."}, {"member": "K", "note": "The host is probably unstable at 0 K.", "r²SCAN": 2.29}, {"member": "Cr", "note": "The host is probably unstable at 0 K.", "r²SCAN": 1.77}, {"member": "Mn", "note": "The host is probably unstable at 0 K. It has no larger supercell.", "r²SCAN": 1.85}, {"member": "Co", "note": "The host is probably unstable at 0 K. It has no larger supercell.", "r²SCAN": 1.84}, {"member": "Ni", "note": "The host is probably unstable at 0 K.", "r²SCAN": 1.86}, {"member": "Cu", "note": "The host is probably unstable at 0 K.", "r²SCAN": 1.91}, {"member": "Zn", "note": "The host is probably unstable at 0 K.", "r²SCAN": 1.94}, {"member": "As", "note": "The host is probably unstable at 0 K.", "r²SCAN": 1.89}, {"member": "Mo", "note": "The host is probably unstable at 0 K. It was also given starting structures that our other runs suggested, which other members may have lacked. At a charge of +6 and +5 it has taken one Ti's site in r²SCAN, so the atom without a site is the host's.", "r²SCAN": 1.83}, {"member": "Ru", "note": "The host is probably unstable at 0 K. It was also given starting structures that our other runs suggested, which other members may have lacked. At a charge of +6 and +5 it has taken one Ti's site in r²SCAN, so the atom without a site is the host's.", "r²SCAN": 1.94}, {"member": "Pd", "note": "The host is probably unstable at 0 K. At a charge of +4 the larger supercell gave no usable energy for its lowest state.", "r²SCAN": 2.0}, {"member": "Ag", "note": "The host is probably unstable at 0 K.", "r²SCAN": 2.09}, {"member": "Ta", "note": "The host is probably unstable at 0 K. It was also given starting structures that our other runs suggested, which other members may have lacked. At a charge of +5 and +4 it has taken one Ti's site in r²SCAN, so the atom without a site is the host's.", "r²SCAN": 1.93}, {"member": "W", "note": "The host is probably unstable at 0 K. It was also given starting structures that our other runs suggested, which other members may have lacked. At a charge of +6 and +4 it has taken one Ti's site in r²SCAN, so the atom without a site is the host's.", "r²SCAN": 1.88}, {"member": "Pt", "note": "The host is probably unstable at 0 K.", "r²SCAN": 2.02}]}]}